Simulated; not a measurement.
{"formula": "Y3Pd12Bi", "space_group": "P4/mmm", "property": "optical response and colour of a metal", "method": {"name": "r²SCAN", "program": "dft", "known_error": "In our tests on 21 metals, its reflectance near 633 nm missed the measured one by 4 percentage points in the median, but by 19 to 28 in copper, TiN and AuAl₂, and in an earlier test by 38 in VN."}, "notes": ["The spectrum is that of independent particles, without local fields or spin–orbit coupling. The free electrons' damping isn't calculated, but taken as 0.1 eV. The transitions between bands are smeared by 0.1 eV, and their lifetimes, which would smooth peaks and dips, are left out.", "A reflectance is a flat surface's at normal incidence, and the colour is that of its mirror reflection in daylight. They and ε are means over polarisations. The film is free-standing and has that mean ε, and the sunlight is AM1.5G. The sphere is far smaller than the wavelength, and a value for a range is a mean over photon energy.", "The lowest plasmon is taken as the first energy at which ε₁ rises through zero with an ε₂ under 2, or under 5 if that zero is sharp. The strongest peak of energy loss can lie far higher. Over 8 eV ε₁ often grazes zero, so the plasmon can be many eV wide, and another zero could have counted. Its energy hasn't been tested against measurement."], "structure": {"cell": {"a": 4.099, "c": 16.347}, "sites": [["Y", "1a", 0, 0, 0], ["Y", "2g", 0, 0, 0.2478], ["Pd", "1c", 0.5, 0.5, 0], ["Pd", "1d", 0.5, 0.5, 0.5], ["Pd", "2h", 0.5, 0.5, 0.253], ["Pd", "4i", 0, 0.5, 0.1252], ["Pd", "4i", 0, 0.5, 0.3761], ["Bi", "1b", 0, 0, 0.5]], "relaxed_in": "r²SCAN", "starting_structure": "a calculated one from the Alexandria database"}, "values": {"unscreened_plasma_energy_of_free_electrons_eV": 3.14, "least_unscreened_plasma_energy_over_polarisations_eV": 2.72, "polarisation_of_plasmon_and_onset": "across c", "lowest_plasmon_eV": 9.43, "interband_onset_eV": null, "reflectance_percent": {"450 nm": 54, "550 nm": 52, "633 nm": 48, "650 nm": 48}, "permittivity_at_633_nm": {"ε1": 9.7, "ε2": 20}, "interband_ε2": {"0.5 eV": 44, "0.75 eV": 32, "1 eV": 27, "1.25 eV": 19, "1.5 eV": 19, "2 eV": 20, "3 eV": 20, "5 eV": 9.0}, "colour_CIELAB": {"L*": 77, "a*": -1, "b*": -3, "C*": 3}, "sunlight_absorbed_by_an_opaque_piece_percent": 47, "daylight_through_a_10_nm_film_percent": 20, "width_of_hyperbolic_range_eV": 0.0, "absorption_of_a_small_sphere_in_water_um2_per_um3": {"400 to 700 nm": 11, "700 to 1350 nm": 5.3}, "mean_interband_ε2_from_800_to_2500_nm": 26}, "ground_state": {"method": "r²SCAN", "program": "dft", "energy_above_hull_meV_per_atom": 1, "magnetic_order": "none"}, "notes_on_the_results": {"notes": ["The free electrons' plasma energy is 3.14 eV (3.3 across c and 2.7 along c). The plasmon is given for light polarised across c, where the crystal conducts best. That polarisation's ε₁ first rises through zero at 0.82 eV, but with an ε₂ of 22 that is too damped to count as a plasmon. The lowest zero that is sharp, or has little loss, is the plasmon at 9.43 eV.", "Up to 8 eV, the mean ε₂ of the transitions between bands has local peaks of 23 at 2.2 eV and 12 at 4.3 eV. For light polarised across c, the ε₂ of the transitions between bands is already over 1 at 0.3 eV, the lowest energy that is looked at, so no onset is given. A clear window, in which it stays under 1 just above the plasmon, is looked for only where the plasmon lies under 5 eV.", "At 633 nm, depending on the polarisation, it reflects 51% across c and 42% along c, a contrast of 9 points.", "The absorption of a small sphere of it in water has no strong, clear peak between 0.5 and 5 eV, but rises to 59 μm² per μm³ by 5 eV. The sphere's plasmon needs ε₁ near −3.5 and a small ε₂.", "From 0.83 eV to 1.34 eV, ε₁ is negative for one polarisation and positive for another, and that is the widest of several such stretches. But to count as hyperbolic it has to be larger in size than ε₂ in both, and no such range is 0.05 eV wide. Within that stretch it comes nearest at 1.12 eV, where ε is 5.5 + 20i across c and −5.8 + 31i along c."]}, "run_times": {"this_property": ["r²SCAN single point with independent-particle optics (16 atoms, 256 k-points, 128-point k-mesh for the optics, 290 bands, k·p interpolation between the k-points): 5.3 min on 4 vCPUs (AMD EPYC)."]}}